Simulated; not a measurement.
{"formula": "C20H16Br2", "space_group": "P-1", "property": "orbital make-up of the electronic states", "method": {"name": "r²SCAN+rVV10, with Löwdin's projections of the states", "program": "our DFT code", "known_error": "In our tests on 61 crystals, our DFT code and VASP agreed within 0.05 eV on a centre and 1 point on a share nine times in ten, but another choice of orbitals often changes a share by 10 to 60% of itself, and typically moves a centre by 0.1 eV, or by 0.3 for an early metal's d and 0.7 for a metal's p."}, "notes": ["Our DFT code projects the states on free atoms' orbitals, made orthogonal by Löwdin's method, and our own script averages over energy, so counts and shares are approximate.", "A shell's centre is the mean energy of the middle 80% of its filled states, over all its element's atoms, and its marks are the means around their 10% and 90% points. Its count includes its share of the bonds, so a formally empty shell has one too.", "Energies are from the valence-band top, and states are counted down to −12 eV, or −17 for C 2p and Br 4p. A shell may have gaps between its marks, so its centre is a mean and needn't be a level. Weight in a distant band can pull a mark far out, and the centre too.", "The shares of the highest filled and the lowest empty state are means over any states that are degenerate with them. Those within 0.3 eV can differ, since a flatter band nearby can outweigh that state.", "The rest of the states lies in shells that aren't named, such as most elements' outer s, or in no orbital, as between the atoms.", "These states are calculated without spin–orbit coupling, which would split Br 4p.", "The remaining notes are on the crystal's structure and ground state.", "In a crystal of molecules, the gap in r²SCAN+rVV10 was typically 35 to 45% narrower than by G₀W₀ in our tests."], "values": {"filled_shells": {"C 2p": {"electrons_per_atom": 3.1, "centre_eV": null, "lower_mark_eV": null, "upper_mark_eV": -1.0}, "H 1s": {"electrons_per_atom": 0.7, "centre_eV": -5.72, "lower_mark_eV": -10.1, "upper_mark_eV": -2.9}, "Br 4p": {"electrons_per_atom": 5.2, "centre_eV": -1.87, "lower_mark_eV": -4.9, "upper_mark_eV": -0.9}}, "shares_within_0.3_eV_of_the_valence_band_top_percent": {"C 2p": 91, "Br 4p": 7, "H 1s": 1, "the rest": 1}, "shares_within_0.3_eV_of_the_conduction_band_bottom_percent": {"C 2p": 75, "Br 4p": 15, "H 1s": 1, "the rest": 9}, "shares_of_the_highest_filled_state_percent": {"C 2p": 96, "Br 4p": 2, "the rest": 1}, "shares_of_the_lowest_empty_state_percent": {"C 2p": 79, "Br 4p": 12, "H 1s": 1, "the rest": 9}}, "structure": {"cell": {"a": 4.231, "b": 7.487, "c": 12.464, "alpha": 94.97, "beta": 98.7, "gamma": 95.92}, "sites": [["C", "2i", -0.0026, 0.315, 0.4816], ["C", "2i", 0.0329, 0.6094, 0.4143], ["C", "2i", 0.0303, 0.422, 0.3976], ["C", "2i", 0.0524, 0.1844, 0.8553], ["C", "2i", 0.0751, 0.7276, 0.3273], ["C", "2i", 0.1091, 0.3032, 0.778], ["C", "2i", 0.1821, 0.9628, 0.169], ["C", "2i", 0.3064, 0.8796, 0.3511], ["C", "2i", 0.3614, 0.9959, 0.2734], ["C", "2i", 0.3748, 0.4522, 0.8095], ["H", "2i", 0.0013, 0.1703, 0.4665], ["H", "2i", 0.0589, 0.3588, 0.3185], ["H", "2i", 0.1991, 0.21, 0.9356], ["H", "2i", 0.227, 0.0521, 0.1077], ["H", "2i", 0.4528, 0.9011, 0.4314], ["H", "2i", 0.4558, 0.5134, 0.7412], ["H", "2i", 0.4244, 0.5859, 0.1356], ["H", "2i", 0.4517, 0.8904, 0.707], ["Br", "2i", 0.2372, 0.6568, 0.899]], "relaxed_in": "r²SCAN+rVV10", "starting_structure": "a measured one from the Crystallography Open Database"}, "ground_state": {"method": "r²SCAN+rVV10", "program": "our DFT code", "energy_above_hull_meV_per_atom": 137, "magnetic_order": "none"}, "notes_on_the_results": {"notes": ["Part of C 2p lies far down, among the s bands, which pull its lower mark down to −11.4 eV, and can pull its centre too, which comes out at −5.07 eV, so neither is given as a value."]}, "run_times": {"this_property": ["Our DFT code, r²SCAN+rVV10 single point with density of states (38 atoms, 72 k-points, 560-point k-mesh for the density of states): 50 s on 16 vCPUs (AMD EPYC)."]}}